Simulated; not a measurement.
{"formula": "Ag5IF4", "space_group": "C2/m", "property": "Bader charges", "method": {"name": "r²SCAN, with Bader's analysis of the density", "program": "our DFT code", "known_error": "In our tests on over 100 crystals, our DFT code's and VASP's mean charges of an element differed by 0.01 e in the median, and by about 0.3 e at most, in perchlorates, where our DFT code's match a calculation with all the electrons."}, "notes": ["Sites are numbered by element in the order of the structure's list, and are given only where an element's atoms differ by 0.05 e or more.", "A Bader charge is not an oxidation state: in a salt it's usually smaller, and in an alloy it also counts how the atoms share the space.", "Our own script averages the atoms' charges, and gives any maximum of the density on a bond between two like atoms of a non-metal or metalloid to those atoms.", "The values leave out spin–orbit coupling.", "The remaining notes are on the crystal's structure and ground state.", "r²SCAN puts Cu's and Ag's filled d levels too high, so such a compound's gap is typically 1 to 2 eV too narrow, and can close."], "structure": {"cell": {"a": 9.719, "b": 4.046, "c": 9.72, "beta": 119.98}, "sites": [["Ag", "2a", 0, 0, 0], ["Ag", "4i", 0.2094, 0, 0.8373], ["Ag", "4i", 0.3594, 0, 0.626], ["I", "2c", 0, 0, 0.5], ["F", "4i", 0.173, 0, 0.2561], ["F", "4i", 0.3985, 0, 0.1086]], "relaxed_in": "r²SCAN", "starting_structure": "a calculated one from the Alexandria database"}, "values": {"mean_charges_e": {"Ag": 0.65, "I": -0.24, "F": -0.75}, "charges_of_unlike_sites_e": {"Ag1": 0.72, "Ag2": 0.67, "Ag3": 0.59}, "mean_basin_volumes_Å3": {"Ag": 17.5, "I": 29.5, "F": 12.1}}, "ground_state": {"method": "r²SCAN", "program": "our DFT code", "energy_above_hull_meV_per_atom": 10, "magnetic_order": "none"}, "run_times": {"this_property": ["Our DFT code, r²SCAN single point with Bader charges (10 atoms, 288 k-points): 38 s on 4 vCPUs (Intel Xeon)."]}}